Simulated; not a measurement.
{"formula": "FeTaSe3", "space_group": "Cmc2_1", "property": "altermagnetism and spin splitting", "method": {"name": "r²SCAN+rVV10", "program": "dft", "known_error": "Its classing of a given order agreed with a second analysis for all 137 antiferromagnets in our tests, so it is as sure as the calculated order and structure."}, "notes": ["These values belong to the calculated collinear order, which may well not be the real one, and another order would have others.", "The values leave out spin–orbit coupling.", "The remaining notes are on the crystal's structure and ground state.", "r²SCAN+rVV10 can give a metal moments that are too large, or that the real one lacks, and can choose the wrong order."], "caution": "The crystal's structure or ground state is in some doubt; see the notes after the results.", "structure": {"cell": {"a": 3.529, "b": 20.271, "c": 6.067}, "sites": [["Fe", "4a", 0, 0.1211, 0], ["Ta", "4a", 0, 0.3417, 0.1693], ["Se", "4a", 0, 0.1126, 0.3964], ["Se", "4a", 0, 0.2318, 0.8576], ["Se", "4a", 0, 0.4473, 0.3803]], "relaxed_in": "r²SCAN+rVV10", "starting_structure": "a calculated one from the Alexandria database"}, "values": {"is_altermagnet": false, "largest_spin_moment_within_a_sphere_μB": 2.8, "best_other_order_less_best_altermagnet_meV_per_magnetic_atom": -67}, "ground_state": {"method": "r²SCAN+rVV10", "program": "dft", "energy_above_hull_meV_per_atom": 41, "magnetic_order": "antiferromagnetic"}, "notes_on_the_results": {"notes": ["In the calculated order, spins are opposed in all of the Fe–Fe pairs at 3.53 Å. The real crystal's pattern can be another.", "It isn't an altermagnet, since a translation takes one spin's atoms to the other's, which makes the two spins' bands the same at every k-point. Of the orders that were searched, the best altermagnet lies 67 meV per Fe higher. That compares the best order of each sort on the structure and k-points of the search's rougher runs, and so leaves out what each gains by relaxing.", "The remaining notes are on the crystal's structure and ground state.", "The crystal's relaxation began in space group Ama2 with 10 atoms in the primitive cell, and didn't keep that symmetry.", "Another structure of this formula, one built by analogy in space group P2_1/m, lies 30 meV per atom below the crystal.", "The ground state's bands, in r²SCAN+rVV10, touch or overlap only slightly, and that functional can close a real gap."]}}